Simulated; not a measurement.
{"formula": "Sr3Co2AmO8", "space_group": "P1", "property": "magnetic ground state among collinear orders", "method": {"name": "r²SCAN+U (U = 2.3 eV on Co)", "program": "dft", "known_error": "On oxides and halides with a U in our tests, it told rightly whether a magnet has a net moment or is an antiferromagnet in 158 of 184, missed measured ordered moments by 0.3 μB on average, and gave an order to 10 of 11 that really have none."}, "notes": ["The moments are spins alone, and a site's is that within a sphere whose radius is about 0.4 of its atom's shortest bond.", "A label such as Co2 counts that element's sites, in the structure's order.", "The values with spin–orbit coupling rest on a further run, with no atom moved and the spins started along c. All the others leave it out.", "The polarisation is averaged over about 0.1 eV.", "Nearly all the compounds of Am from which the hull is built are copies of like elements' compounds, so a missing competing phase is likelier than usual.", "A partly filled 5f shell has several states in r²SCAN, and a calculation can end in one that is up to 0.1 eV per atom above the lowest, with another gap and another ranking of the magnetic orders. In our tests against measurement, r²SCAN bound trivalent americium too weakly, by about 0.8 eV for each Am atom, and tetravalent by 0.4. So it can make americium divalent where it really isn't.", "The moments on americium are the spins alone, without the orbital moment. In trivalent americium, the usual kind, the orbital moment cancels the spin, so americium may really have no moment.", "With a U, an order of the d orbitals can distort a crystal far more than it really does."], "caution": "Some of these results are doubtful; see the notes after them.", "values": {"magnetic_order": "ferromagnetic", "kind_of_order_is_decided_in_this_method": false, "net_moment_μB_per_formula_unit": 9.0, "magnetisation_T": 0.58, "site_moments_μB": {"Co2": 1.51, "Co1": 2.32, "Am": 4.66, "O1": -0.08, "O8": -0.08, "O5": -0.03, "O4": -0.06, "O3": -0.05, "O6": -0.09, "O7": -0.03, "O2": -0.04}, "spin_polarisation_at_fermi_level_percent": 100, "whole_band_gap_of_the_insulating_spin_eV": 1.88, "with_spin_orbit": {"sizes_of_spin_moments_μB": {"Co": {"from": 1.51, "to": 2.32}, "Am": 4.44}, "net_spin_moment_μB_per_formula_unit": 8.82}, "without_it_on_the_same_k_points": {"sizes_of_spin_moments_μB": {"Co": {"from": 1.51, "to": 2.31}, "Am": 4.67}, "net_spin_moment_μB_per_formula_unit": 9.0}, "list_of_orders": [{"order": "parallel spins", "energy_meV_per_magnetic_atom": 0}, {"order": "spins opposed in all of the Am–Co1 pairs at 3.02 Å, all of the Am–Co2 pairs at 3.04 Å, none of the Co1–Co2 pairs at 3.82 Å, none at 3.84 Å, none at 3.88 Å and none of the Am–Co1 pairs at 4.52 Å", "energy_meV_per_magnetic_atom": 2.7}, {"order": "Am opposed to Co (spins opposed in all of the Am–Co1 pairs at 3.02 Å, all of the Am–Co2 pairs at 3.04 Å, none of the Co1–Co2 pairs at 3.82 Å, none at 3.84 Å, none at 3.88 Å and all of the Am–Co1 pairs at 4.52 Å)", "energy_meV_per_magnetic_atom": 14.1}, {"order": "spins opposed in none of the Am–Co1 pairs at 3.02 Å, all of the Am–Co2 pairs at 3.04 Å, all of the Co1–Co2 pairs at 3.82 Å, all at 3.84 Å, all at 3.88 Å and all of the Am–Co1 pairs at 4.52 Å (0.5 to 2.4 μB on Co)", "energy_meV_per_magnetic_atom": 98}]}, "structure": {"cell": {"a": 5.425, "b": 5.445, "c": 6.744, "alpha": 66.29, "beta": 89.87, "gamma": 89.77}, "sites": [["Sr", "1a", 0, 0, 0], ["Sr", "1a", 0.001, 0.2939, 0.4291], ["Sr", "1a", 0.489, 0.7989, 0.4253], ["Co", "1a", 0.4932, 0.1498, 0.7091], ["Co", "1a", 0.9961, 0.6551, 0.7082], ["Am", "1a", 0.5305, 0.4764, 0.979], ["O", "1a", 0.0114, 0.8153, 0.3992], ["O", "1a", 0.2375, 0.3975, 0.7276], ["O", "1a", 0.2579, 0.8643, 0.743], ["O", "1a", 0.4713, 0.3586, 0.3244], ["O", "1a", 0.5143, 0.0478, 0.0416], ["O", "1a", 0.7372, 0.4253, 0.6979], ["O", "1a", 0.7506, 0.9007, 0.7138], ["O", "1a", 0.9426, 0.4837, 0.0298]], "relaxed_in": "r²SCAN+U (U = 2.3 eV on Co)", "starting_structure": "a guess, made by putting other elements into another crystal's structure, with its cell estimated from like compounds, by learned potentials and a fit to DFT's volumes"}, "ground_state": {"method": "r²SCAN+U", "program": "dft", "energy_above_hull_meV_per_atom": 69}, "notes_on_the_results": {"notes": ["By their coarse meshes of k-points, the list's energies can be several meV off.", "The crystal's relaxation began in space group Amm2 with 14 atoms in the primitive cell, and didn't keep that symmetry.", "The magnetic order is undecided, since the lowest states are too close to rank with confidence. One of them has opposed spins and no net moment, and the values are for another. The pairs that O bridges at over 140° are Co–O–Co at 3.82 to 3.88 Å (165 to 178°); and Am–O–Co at 4.52 Å (165°).", "This is the lowest state found from 38 collinear starts. The list's distances and energies, per Co or Am atom, are from rougher runs with fewer k-points, on the structure relaxed from parallel spins. With the two compared states relaxed and with the full k-points, the best other state lies 0.8 meV per Co or Am atom higher. The list leaves out further states, from +14.4 up.", "The electrons with a U may settle in several states, and this is the lowest that a search found in this cell. The orbitals with a U have less symmetry than the starting structure, and the atoms were free to follow.", "It is a half-metal, with its gap in the minority spin. r²SCAN puts the filled 5f levels of americium too high and the empty ones too low, which can close a gap, and then makes its magnetic order and spin polarisation unreliable.", "The crystal comes out as a metal with its U, which suits insulators: a U favours moments, and an order of charges or orbitals that would open a gap can be missed.", "Spin–orbit coupling takes the ground state's density of states at the Fermi level from 0.03 to 0.00 per eV per atom."]}}